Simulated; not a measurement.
{"formula": "CsPrS2", "space_group": "P6_3/mmc", "property": "refractive index and optical absorption", "method": {"name": "r²SCAN+rVV10 by independent particles, moved to HSE06's gap, without excitons, local fields, phonons or spin–orbit coupling", "program": "our DFT code"}, "notes": ["The 4f electrons of Pr are held in the core, so every transition from or to them is missing, and the real crystal can absorb light below these onsets.", "The onsets share the error of HSE06's gap. In our tests on six semiconductors with 4f electrons in the core, HSE06's gap was narrower than the measured one, mostly an edge of absorption, by 0.35 eV on average and by up to 0.6.", "The remaining notes are on the crystal's structure and ground state.", "Pr is calculated as trivalent, with its 4f electrons held in the core, so their moment and levels are left out. Its PAW file is pslibrary's, regenerated with an added f projector that was set by agreement with VASP.", "The gap in r²SCAN+rVV10 is usually too narrow, but the 4f levels that are left out, above all Pr's and Tb's, can really lie inside a wide gap, and make the real one narrower still."], "values": {"refractive_index_at_long_wavelengths": 2.18, "electronic_permittivity": 4.73, "refractive_index_at_589_nm": 2.28, "refractive_index_at_589_nm_by_polarisation": {"across c": 2.32, "along c": 2.22}, "birefringence_at_long_wavelengths": 0.074, "birefringence_at_589_nm": 0.092, "abbe_number": 14, "onset_of_direct_absorption_at_1_per_μm_eV": 3.47, "onset_above_band_gap_eV": 0.39, "onset_of_direct_absorption_at_10_per_μm_eV": 3.67, "direct_absorption_at_589_nm_per_μm": 0, "efficiency_of_an_ideal_solar_cell_0.5_μm_thick_by_direct_absorption_percent": 1.2}, "structure": {"cell": {"a": 4.24, "c": 16.103}, "sites": [["Cs", "2c", "1/3", "2/3", 0.25], ["Pr", "2a", 0, 0, 0], ["S", "4f", "1/3", "2/3", 0.5953]], "relaxed_in": "r²SCAN+rVV10", "starting_structure": "a calculated one from the Materials Project"}, "ground_state": {"method": "r²SCAN+rVV10", "program": "our DFT code", "energy_above_hull_meV_per_atom": 0, "magnetic_order_without_4f_moments": "none"}, "notes_on_the_results": {"notes": ["Every transition is moved up by 0.64 eV, which makes the least direct gap 3.46 eV, as in HSE06. The band gap in HSE06 is 3.08 eV, and without phonons nothing is absorbed between the two.", "The transition across r²SCAN+rVV10's least direct gap, at M, is allowed: its Kane energy 2|p|²/m is 2.16 eV, as a mean over polarisations (1.9 across c and 2.7 along c). That is summed over the 2 transitions within about 0.03 eV of the lowest.", "The polarisations' onsets lie close together: their spread, from where one reaches 1 per μm to where all do, is 0.01 eV.", "Up to 10 eV, the mean ε₂, smoothed, has peaks of 5.1 at 4.4 eV and 9.2 at 6.8 eV.", "Sunlight (AM1.5G) offers 1.5 mA/cm² above the band gap of 3.08 eV, of which a film 500 nm thick on a mirror, with no reflection at its front, absorbs 0.5 by direct transitions. With only the radiative loss of a perfect absorber with that gap, a film's efficiency would be 1.2%. With so indirect a gap a real film also absorbs with a phonon's help, as silicon does, and could be far more efficient."], "on_the_method": {"known_error": "We have no test with 4f electrons held in the core, and in our tests on 54 other crystals with direct gaps over 1.2 eV, it missed the refractive index measured below the gap by 3% on average."}}, "run_times": {"this_property": ["Our DFT code, HSE06 single point with band energies (8 atoms, 54 k-points, bands at 2 k-points): 51 s on 16 vCPUs (AMD EPYC).", "Our DFT code, r²SCAN+rVV10 single point with independent-particle optics, 2 runs (8 atoms, 98 k-points): 15 s (1 k-point for the optics, 29 empty bands) and 1.8 min (54 empty bands) on 4 vCPUs (AMD EPYC).", "Together these used 22 vCPU-minutes."]}}